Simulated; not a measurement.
{"property": "core-level binding energies and their shifts (XPS)", "surface": "hydroxylated wurtzite ZnO(0001), with 5.6 bridging OH per nm²", "species": "What this step leaves on the surface.", "step": "Co-reactant's ligand exchange, on hydroxylated wurtzite ZnO(0001), with 5.6 bridging OH per nm²: first Sn(iPr)(NMe₂)₃ binds at O–H and loses NMe₂ as HNMe₂; and in this step H₂O replaces the grafted group's NMe₂ with OH, releasing HNMe₂", "equation": "O–Sn(iPr)(NMe₂)₂* + H₂O → O–Sn(iPr)(NMe₂)(OH)* + HNMe₂", "notation": "A star marks what is bound to the surface. The atoms before a grafted atom count the surface's hydrogens that its ligands have taken, and it may be bonded to more. iPr is isopropyl and NMe₂ is dimethylamido.", "molecules": ["Sn(iPr)(NMe₂)₃, tris(dimethylamido)(isopropyl)tin", "H₂O, water", "HNMe₂, dimethylamine"], "structure_from": "r²SCAN+rVV10 in our DFT code relaxed it, after a search with a learned potential. In that functional the step's energy is -0.89 eV, where a negative one is downhill. That doesn't show that the step occurs, and the product may have lower forms.", "series": ["Core levels after a step on several surfaces: first Sn(iPr)(NMe₂)₃ binds at X–H and loses NMe₂ as HNMe₂; and in this step H₂O replaces the grafted group's NMe₂ with OH, releasing HNMe₂, changing the surface", "Core levels after a step on hydroxylated wurtzite ZnO(0001), with 5.6 bridging OH per nm²: first a precursor of Sn binds at O–H and loses NMe₂ as HNMe₂; and in this step H₂O replaces the grafted group's NMe₂ with OH, releasing HNMe₂, changing the rest of the precursor"], "slab": "The slab was cut from the bulk crystal, with 4 bilayers, of which the lowest 2 are held. It has one OH for every two top Zn, at places that were sought with the learned potential PET-MAD and ranked in r²SCAN+rVV10. Its back has H on half of the O, which fills its bands. Here its cell has 55 O, 48 Zn, 25 H, Sn, 5 C and N in all, on 1.08 nm², which makes 0.92 of the added species per nm². The slab is undoped, so the field of the crystal's spontaneous polarisation isn't screened by carriers.", "definition": "A binding energy is the energy that takes one electron out of that atom's core shell, with the other electrons relaxed and the nuclei held, as in the main line of an X-ray photoelectron spectrum (XPS). It counts from the clean face's vacuum level, with the substrate's own lines held where they are on the clean face, as spectra are aligned in practice. A measured spectrum counts from the sample's Fermi level, and so lies several eV lower, so it's the distances between the lines here, the substrate's included, that compare with one. A shift is this line less the other, so that a positive one is a higher binding energy. Its initial-state part is the change in the depth of the shell's Kohn–Sham level without a hole, and its final-state part is the rest, which is negative where the hole is better screened. Satellites, multiplets and vibrations are left out.", "method": "Plane-wave PAW DFT in VASP 6.6.1, in r²SCAN, HSE06 and PBEsol, all on that one structure, with a cutoff of 450 eV, real-space projectors, Gaussian smearing of 0.05 eV, the Γ point, and the Coulomb kernel cut off across the vacuum. The PAW files are O, Zn, H, Sn_d, C and N_GW. Each energy is the difference of two self-consistent total energies, with and without the hole (ΔSCF). The hole is spherical and has no spin, and the rest of the core is frozen. The runs have no spin. The electron leaves the slab. Our own classical correction turns the thin slab, with a hole in every cell, into a thick solid with one hole. It treats the hole as a charge in a layered dielectric (after Komsa and Pasquarello, Phys. Rev. Lett. 110, 095505, 2013), whose permittivity is the slab's own answer to a field in r²SCAN. With a hole the bands' fillings are held, with few or no empty bands, so VASP's warnings of too few bands and of their order are expected. The energy is minimised until a step gains under 3 meV, or for at most 16 steps (twice, if those still gain over 30), in PBEsol from the ground state's orbitals, and then in each other functional from the last one's. That aims at the state which grows out of the ground state, though where the hole pulls an empty level down, electrons can drift into it. Charges are Bader's, from critic2, and count the hole's own. They're only a rough guide to a shift, since a hole makes its atom's basin swell, and the border between two atoms of one element moves easily. So a species' gain of Bader electrons overstates what the hole draws from the slab, most of all where its atom is bonded to the surface. A bond here is a distance within about 0.4 Å of the sum of two covalent radii.", "scale": "The calculation gives only differences, so each functional is made to match one measured line of each element, which no shift depends on: Sn 3d5/2 at 484.9 eV from the Fermi level in white tin (as given by the X-Ray Data Booklet), with HSE06 made to match r²SCAN on SnMe4 gas instead; O 1s at 539.9 eV in H2O gas (as given by Ozaki et al., 2016); N 1s at 405.52 eV in NH3 gas (as given by Jana and Herbert, 2023); C 1s at 290.84 eV in CH4 gas (as given by Wang and Chong, 2025); Zn 2p3/2 at 1021.8 eV from the Fermi level in zinc (as given by the X-Ray Data Booklet), with HSE06 made to match r²SCAN on ZnMe2 gas instead. ", "known_errors": "Our lab check was on OH, water and small molecules on oxides, half of them on TiO₂. r²SCAN missed 14 measured shifts between two lines of one element in one sample by 0.30 eV on average, or 11% of their mean size (HSE06 by 0.31 eV and PBEsol by 0.29 eV), and by 1.1 at most, and had the right sign in 14 of the 14 of 0.2 eV or more. It missed 4 distances between lines of unlike elements by 0.34 eV on average, or 0.16% (HSE06 by 0.26 eV and PBEsol by 0.53 eV), and by 0.5 at most. That met our own marks. It had no case like this one, with such a species on this sort of substrate, so these values' errors may be larger. The scale of Sn and Zn is set in a metallic crystal, and carries over to other materials less well. On such scales r²SCAN's binding energies of gases were off from measurements by -0.1 to +0.1 eV for Sn, -1.2 to -0.3 eV for Ti, -1.1 to -0.3 eV for Cr, +0.3 to +0.4 eV for Fe and +0.2 to +0.9 eV for Co (at most 0.3%), and no other element was tested. A distance between such a line and another element's has that error too, and shifts between like compounds should be surer. On the molecules by which we chose the PAW files, r²SCAN's shifts differed on average from those of all-electron PySCF, whose whole core relaxes, by 0.03 eV for Sn (1%; 5 molecules; 0.17 eV in the final-state part alone), 0.03 eV for O (2%; 8 molecules; 0.05 eV in the final-state part alone), 0.04 eV for N (1%; 8 molecules; 0.02 eV in the final-state part alone), 0.05 eV for C (1%; 10 molecules; 0.03 eV in the final-state part alone) and 0.14 eV for Zn (6%; 3 molecules; 0.29 eV in the final-state part alone). In tests on a few insulators and semiconductors, a line moved by 0.03 eV on average and 0.16 at most with the holes twice as far apart, at the same coverage (21 holes, in PBEsol); by 0.03 eV on average and 0.10 at most with a thicker slab (9 holes, in PBEsol); by 0.01 eV on average and 0.08 at most with a finer k-mesh (15 holes, in PBEsol); by 0.03 eV on average and 0.13 at most with a cutoff of 600 eV and exact projectors (9 holes, in r²SCAN). Between our thin slabs of one compound, the distance of the substrate's own lines from each other varies by up to about 0.4 eV (0.7 in SrTiO₃). No shift of a surface species from a free molecule was checked against measurements, and such a one also has the error of the face's vacuum level. The lines are for this coverage, and include the field of the species in the other cells. In three PBEsol tests outside metals, a quarter of the coverage moved a line by 0.14 to 0.37 eV, or 14 to 27% of the species' change to the vacuum level. A line also depends on its structure: bonds 0.02 Å shorter moved one molecule's Hf 4f by 0.22 eV.", "doubts_on_the_structure": ["Each line's atom is described by its bonds in the structure that was used."], "not_calculated": "The lines of 2 further sorts of atom in or beside the species.", "substrate": {"about": "Its own lines are of a hole on one atom near the clean slab's middle, which is only 5 Å under its outermost atoms, moved by their initial-state shifts to the mean of that element's atoms there.", "doubt": "This polar slab has a field of its own, which tilted the inner levels by about 0.14 eV a bilayer in a PBEsol test of one ending. That lowers the top's lines against the substrate's own by roughly 0.2 eV, which isn't taken out, and can be most of a shift.", "binding_energy_eV": {"Zn 2p3/2": {"r²SCAN": 1024.07, "HSE06": 1024.06, "PBEsol": 1024.09}, "O 1s": {"r²SCAN": 533.28, "HSE06": 533.11, "PBEsol": 533.52}}, "standard_deviation_of_those_atoms'_levels_in_r²SCAN_eV": {"Zn": 0.13, "O": 0.07}, "electronic_permittivity_in_the_slab's_middle_in_r²SCAN": 4.7, "change_of_the_vacuum_level_from_the_clean_face's_in_r²SCAN_eV": 1.17}, "lines": [{"line": "Sn 3d5/2", "atom": "Sn1", "which_is": "Sn in C5H14NOSn, bonded to O, C and N, and to 2 O of the surface", "atoms_like_it_with_itself": 1, "bond_lengths_ang": {"O": [2.08], "C": [2.16], "N": [2.3], "surface O": [1.94, 2.2]}, "height_over_the_clean_face's_outermost_heavy_atom_ang": 1.3, "binding_energy_eV": {"r²SCAN": 489.25, "HSE06": 489.31, "PBEsol": 489.13}, "shifts": [{"from": "free Sn(iPr)(NMe2)3's Sn bonded to 3 N and C", "eV": {"r²SCAN": -2.0, "HSE06": -2.02, "PBEsol": -1.99}, "initial-state_part_in_r²SCAN_eV": -1.1, "final-state_part_in_r²SCAN_eV": -0.9}], "in_r²SCAN": {"bader_charge_without_and_with_the_hole_e": [2.11, 2.3], "species'_gain_of_bader_electrons_with_the_hole": 0.37, "correction_for_the_hole's_images_already_included_eV": 3.33}}, {"line": "O 1s", "atom": "O2", "which_is": "O in C5H14NOSn, bonded to H and Sn, and to Zn of the surface", "atoms_like_it_with_itself": 1, "bond_lengths_ang": {"H": [0.98], "Sn": [2.08], "surface Zn": [1.99]}, "hydrogen_bonds": ["donated to O, 1.90 Å from the H"], "height_over_the_clean_face's_outermost_heavy_atom_ang": 0.5, "binding_energy_eV": {"r²SCAN": 534.49, "HSE06": 534.4, "PBEsol": 534.53}, "shifts": [{"from": "the substrate's own line", "eV": {"r²SCAN": 1.21, "HSE06": 1.29, "PBEsol": 1.01}, "initial-state_part_in_r²SCAN_eV": 0.35, "final-state_part_in_r²SCAN_eV": 0.86}, {"from": "free H2O's O bonded to 2 H", "eV": {"r²SCAN": -5.41, "HSE06": -5.5, "PBEsol": -5.37}, "initial-state_part_in_r²SCAN_eV": -1.72, "final-state_part_in_r²SCAN_eV": -3.69}], "in_r²SCAN": {"bader_charge_without_and_with_the_hole_e": [-1.32, -0.84], "species'_gain_of_bader_electrons_with_the_hole": 0.26, "correction_for_the_hole's_images_already_included_eV": 3.21}}, {"line": "N 1s", "atom": "N3", "which_is": "N in C5H14NOSn, bonded to 2 C and Sn, and to Zn of the surface", "atoms_like_it_with_itself": 1, "bond_lengths_ang": {"C": [1.47, 1.47], "Sn": [2.3], "surface Zn": [2.05]}, "height_over_the_clean_face's_outermost_heavy_atom_ang": 1.0, "binding_energy_eV": {"r²SCAN": 401.43, "HSE06": 401.45, "PBEsol": 401.64}, "shifts": [{"from": "free Sn(iPr)(NMe2)3's N bonded to 2 C and Sn", "eV": {"r²SCAN": -1.7, "HSE06": -1.74, "PBEsol": -1.67}, "initial-state_part_in_r²SCAN_eV": -0.48, "final-state_part_in_r²SCAN_eV": -1.22}], "in_r²SCAN": {"bader_charge_without_and_with_the_hole_e": [-1.21, -1.19], "species'_gain_of_bader_electrons_with_the_hole": 0.28, "correction_for_the_hole's_images_already_included_eV": 3.29}}, {"line": "C 1s", "atom": "C4", "which_is": "C in C5H14NOSn, bonded to 3 H and N", "atoms_like_it_with_itself": 2, "bond_lengths_ang": {"H": [1.09, 1.1, 1.1], "N": [1.47]}, "height_over_the_clean_face's_outermost_heavy_atom_ang": 1.6, "binding_energy_eV": {"r²SCAN": 288.63, "HSE06": 288.64, "PBEsol": 288.62}, "shifts": [{"from": "free Sn(iPr)(NMe2)3's C bonded to 3 H and N", "eV": {"r²SCAN": -2.2, "HSE06": -2.21, "PBEsol": -2.19}, "initial-state_part_in_r²SCAN_eV": -1.02, "final-state_part_in_r²SCAN_eV": -1.18}], "in_r²SCAN": {"bader_charge_without_and_with_the_hole_e": [0.29, -0.79], "species'_gain_of_bader_electrons_with_the_hole": 0.16, "range_of_the_like_atoms'_initial-state_shifts_from_this_one_eV": [0.0, 0.17], "correction_for_the_hole's_images_already_included_eV": 3.33}}, {"line": "C 1s", "atom": "C5", "which_is": "C in C5H14NOSn, bonded to H, 2 C and Sn", "atoms_like_it_with_itself": 1, "bond_lengths_ang": {"H": [1.09], "C": [1.52, 1.53], "Sn": [2.16]}, "height_over_the_clean_face's_outermost_heavy_atom_ang": 3.4, "binding_energy_eV": {"r²SCAN": 287.7, "HSE06": 287.77, "PBEsol": 287.9}, "shifts": [{"from": "free Sn(iPr)(NMe2)3's C bonded to H, 2 C and Sn", "eV": {"r²SCAN": -2.23, "HSE06": -2.26, "PBEsol": -2.18}, "initial-state_part_in_r²SCAN_eV": -1.32, "final-state_part_in_r²SCAN_eV": -0.91}], "in_r²SCAN": {"bader_charge_without_and_with_the_hole_e": [-0.29, -1.15], "species'_gain_of_bader_electrons_with_the_hole": 0.26, "correction_for_the_hole's_images_already_included_eV": 3.59}}, {"line": "C 1s", "atom": "C6", "which_is": "C in C5H14NOSn, bonded to 3 H and C", "atoms_like_it_with_itself": 2, "bond_lengths_ang": {"H": [1.09, 1.09, 1.1], "C": [1.53]}, "height_over_the_clean_face's_outermost_heavy_atom_ang": 4.0, "binding_energy_eV": {"r²SCAN": 288.23, "HSE06": 288.22, "PBEsol": 288.28}, "shifts": [{"from": "free Sn(iPr)(NMe2)3's C bonded to 3 H and C", "eV": {"r²SCAN": -2.2, "HSE06": -2.24, "PBEsol": -2.15}, "initial-state_part_in_r²SCAN_eV": -1.41, "final-state_part_in_r²SCAN_eV": -0.79}], "in_r²SCAN": {"bader_charge_without_and_with_the_hole_e": [-0.03, -1.1], "species'_gain_of_bader_electrons_with_the_hole": 0.17, "range_of_the_like_atoms'_initial-state_shifts_from_this_one_eV": [0.0, 0.09], "correction_for_the_hole's_images_already_included_eV": 3.73}}, {"line": "O 1s", "atom": "O7", "which_is": "surface O bonded to H and Zn, and to Sn of the species", "atoms_like_it_with_itself": 1, "bond_lengths_ang": {"H": [0.97], "Zn": [2.02], "species Sn": [2.2]}, "hydrogen_bonds": ["donated to O, 2.19 Å from the H", "accepted from O, 2.28 Å from the H"], "height_over_the_clean_face's_outermost_heavy_atom_ang": 0.7, "binding_energy_eV": {"r²SCAN": 534.2, "HSE06": 534.08, "PBEsol": 534.29}, "shifts": [{"from": "the substrate's own line", "eV": {"r²SCAN": 0.93, "HSE06": 0.97, "PBEsol": 0.77}, "initial-state_part_in_r²SCAN_eV": 0.01, "final-state_part_in_r²SCAN_eV": 0.92}], "in_r²SCAN": {"bader_charge_without_and_with_the_hole_e": [-1.3, -0.88], "correction_for_the_hole's_images_already_included_eV": 3.21}}, {"line": "Zn 2p3/2", "atom": "Zn8", "which_is": "surface Zn bonded to 3 O, and to N of the species", "atoms_like_it_with_itself": 1, "bond_lengths_ang": {"O": [1.98, 2.04, 2.04], "species N": [2.05]}, "height_over_the_clean_face's_outermost_heavy_atom_ang": -1.1, "binding_energy_eV": {"r²SCAN": 1024.33, "HSE06": 1024.37, "PBEsol": 1024.3}, "shifts": [{"from": "the substrate's own line", "eV": {"r²SCAN": 0.26, "HSE06": 0.31, "PBEsol": 0.21}, "initial-state_part_in_r²SCAN_eV": 0.26, "final-state_part_in_r²SCAN_eV": 0.0}], "in_r²SCAN": {"bader_charge_without_and_with_the_hole_e": [1.24, 1.8], "correction_for_the_hole's_images_already_included_eV": 3.06}}, {"line": "Zn 2p3/2", "atom": "Zn9", "which_is": "surface Zn bonded to 3 O, and to O of the species", "atoms_like_it_with_itself": 1, "bond_lengths_ang": {"O": [1.93, 1.93, 1.96], "species O": [1.99]}, "height_over_the_clean_face's_outermost_heavy_atom_ang": -1.5, "binding_energy_eV": {"r²SCAN": 1023.99, "HSE06": 1024.0, "PBEsol": 1023.99}, "shifts": [{"from": "the substrate's own line", "eV": {"r²SCAN": -0.08, "HSE06": -0.06, "PBEsol": -0.1}, "initial-state_part_in_r²SCAN_eV": -0.16, "final-state_part_in_r²SCAN_eV": 0.08}], "in_r²SCAN": {"bader_charge_without_and_with_the_hole_e": [1.27, 1.88], "correction_for_the_hole's_images_already_included_eV": 3.01}}, {"line": "O 1s", "atom": "O10", "which_is": "surface O bonded to Zn, and to Sn of the species", "atoms_like_it_with_itself": 1, "bond_lengths_ang": {"Zn": [1.91], "species Sn": [1.94]}, "hydrogen_bonds": ["accepted from O, 1.94 Å from the H"], "height_over_the_clean_face's_outermost_heavy_atom_ang": 0.5, "binding_energy_eV": {"r²SCAN": 532.16, "HSE06": 532.04, "PBEsol": 532.41}, "shifts": [{"from": "the substrate's own line", "eV": {"r²SCAN": -1.11, "HSE06": -1.07, "PBEsol": -1.12}, "initial-state_part_in_r²SCAN_eV": -1.18, "final-state_part_in_r²SCAN_eV": 0.07}], "in_r²SCAN": {"bader_charge_without_and_with_the_hole_e": [-1.23, -0.76], "correction_for_the_hole's_images_already_included_eV": 3.21}}], "agreement_of_the_functionals": {"shifts_whose_sign_they_agree_on": 10, "shifts_whose_sign_they_disagree_on": 0, "other_shifts_within_0.1_eV_of_zero_in_one_or_more": 1, "their_mean_span": "0.10 eV, or 6% of the shifts' mean size"}, "clean_face's_top_atoms'_binding_energies_in_r²SCAN_eV": ["O bonded to H and 3 Zn, 0.0 Å deep: 534.63", "Zn bonded to 5 O, 1.1 Å deep: 1024.53", "Zn bonded to 4 O, 1.4 Å deep: 1024.38", "O bonded to 4 Zn, 1.7 Å deep: 533.29", "O bonded to 4 Zn, 2.1 Å deep: 533.06"], "structure": {"about": "In Å, with z along the outward normal. The atoms with lines are numbered, and the rest of the species and the slab's nearest atoms follow.", "cell_ang": [[11.174, 0.0, 0.0], [-5.587, 9.677, 0.0], [0.0, 0.0, 26.0]], "atoms": ["Sn1 0.00 0.00 0.00", "O2 -0.13 1.90 -0.83", "N3 2.27 0.15 -0.36", "C4 2.89 -1.03 0.28", "C5 -0.25 0.22 2.14", "C6 -1.17 -0.88 2.64", "O7 -2.11 0.09 -0.62", "Zn8 2.63 0.07 -2.37", "Zn9 -0.17 1.69 -2.81", "O10 0.06 -1.77 -0.79", "C -0.79 1.61 2.46", "H -1.76 1.79 1.99", "H -0.93 1.72 3.54", "H -0.12 2.41 2.13", "H 0.74 0.10 2.57", "H -2.16 -0.81 2.18", "H -1.30 -0.81 3.73", "H -0.78 -1.88 2.42", "C 2.86 1.34 0.25", "H 3.95 1.37 0.10", "H 2.69 1.37 1.34", "H 2.45 2.26 -0.18", "H 2.44 -1.94 -0.11", "H 2.75 -1.02 1.37", "H 3.97 -1.05 0.09", "H 0.49 2.63 -0.62", "H -2.50 0.94 -0.36", "O 1.34 4.24 -1.16", "Zn -0.12 -1.59 -2.68", "O -2.05 1.68 -3.26", "O 0.86 3.19 -3.45", "H 0.96 -3.49 -0.70", "O 0.85 0.07 -3.24", "Zn -2.86 0.04 -2.49", "O 3.65 -1.60 -2.94", "O 3.65 1.74 -2.96", "H 7.47 -1.54 -0.59", "H 1.59 4.95 -0.55", "Zn 2.61 3.41 -2.59", "O 1.38 -4.24 -1.17", "Zn 2.58 -3.27 -2.53", "O -4.11 2.19 -1.13", "Zn 0.00 4.76 -2.63", "Zn -1.99 1.67 -5.20", "Zn 0.84 0.06 -5.20", "O -0.13 1.64 -5.88", "O 0.87 -3.05 -3.49", "O -2.00 -1.55 -3.26", "O 7.01 -2.18 -1.14", "Zn 5.61 -1.64 -2.52"]}, "run_times": ["the ground state of a slab in VASP, in PBEsol and then r²SCAN and then HSE06, with its answer to a field (135 atoms): 1,812 s on 16 vCPUs (Intel Xeon).", "a core hole of a slab in VASP, in PBEsol and then r²SCAN and then HSE06, 10 runs (135 atoms): 1,386 to 2,237 s each on 16 vCPUs (AMD EPYC, Intel Xeon)."]}